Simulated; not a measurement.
{"subject": "Segregation of P in place of Si to the coincidence interface of tetragonal WSi2(110) with Si-terminated 3C-SiC(111)", "series": ["Guests in place of Si at the coincidence interface of tetragonal WSi2(110) with Si-terminated 3C-SiC(111), in which the guest changes", "P in place of Si at the interfaces of WSi2 (C11b), in which the other material or the faces that meet changes"], "method": "Plane-wave PAW r²SCAN, at a cutoff of 390 eV, with no spin–orbit coupling, zero-point energy or entropy. The periodic cell has 144 sites and one guest for every 0.71 nm² of the interface, 9.0 Å from its images. Its size is fixed, and its second interface, whose atoms are held, is 13.6 Å away across the WSi2. The learned potential PET-MAD proposed forms at the interface from 63 starts. r²SCAN relaxed 7 of those forms, mostly the likeliest to be lowest. The perfect crystal, in a cell of 81 sites, was searched likewise. Throughout, the perfect crystal included, the guest replaces one Si atom. It may prefer another sort of site, which isn't compared here. A guest beside a vacancy wasn't tried, and a large one may lie lower there. Nor was it tried on the sites of the SiC or inside that, where it may lie lower. Relaxations ran to 0.015 eV/Å, looser than the program's default, on 6 k-points with a Gaussian smearing of 0.25 eV. Each energy is a single point on 35 k-points, at a smearing of 0.15 eV, with a search for lower electronic states, extrapolated to no smearing. In those the program solves a few k-points and interpolates to the rest, which isn't its default, and the search's trials take a coarser mesh. The other cells' meshes are about as dense. The other methods are such single points on r²SCAN's lowest structures, scaled to their own volume of WSi2: PBEsol (390 eV, lengths × 0.9988) and RPBE (390 eV, lengths × 1.011). Neighbours are an element's atoms up to 1.25 times as far as its nearest. A segregation energy is a form's energy less that of the guest's lowest form in the perfect crystal, so a negative one means that the interface binds it. The perfect crystal's lowest form was also relaxed in r²SCAN in a cell of 432 sites. That changes its lowest energy by -0.05 eV in r²SCAN, -0.03 eV in PBEsol and -0.03 eV in RPBE, and the segregation energies count from there. Whether the guest would dissolve or precipitate isn't tested.", "known_errors": "In our tests on 6 cases at interfaces, twice the area moved the lowest segregation energy by 0.04 eV on average (8% of the mean size, and at most 0.11 eV), and the change in the work of separation by 0.07 eV on average (8% of the mean size, and at most 0.18 eV). Harder searches on other potentials found a form over 0.05 eV lower, in the bulk or at the interface, in none of 20 random cases, and on the faces in 4 of 20. None of those tests had a compound wire or SiO2. In MoSi2 and WSi2 a defect's energy can converge slowly with the cell's size. So a weak binding's sign may differ at a lower coverage. ", "lab_check": "Too few measurements could be compared to pass or fail our segregation energies at interfaces. Against the only one, a loosely measured enthalpy at Al's interface with Al₂O₃, r²SCAN bound the guest too weakly, by 57% of the measured size.", "clean_interface": {"method": "r²SCAN", "surface_cells_of_wire_and_partner": [4, 9], "angle_between_their_shortest_lattice_vectors_deg": 0.2, "wire_strain_percent": 0, "partner_principal_strains_percent": [-1.7, -2.5], "wire_thickness_A": 13.6, "partner_thickness_A": 10.5, "wire_atoms_in_a_full_layer": 12, "wire_atoms_added_at_the_interface": 0, "wires_outer_layers": [{"atoms": 12, "spacing_from_the_partners_first_layer_A": 2.44}], "pairs_across_the_interface": {"Si-C": {"shortest_A": 3.12}, "Si-Si": {"shortest_A": 2.34, "within_2.66_A": {"pairs_per_nm2": 2.8, "mean_A": 2.35}}, "W-C": {"shortest_A": 3.35}, "W-Si": {"shortest_A": 2.52, "within_3.28_A": {"pairs_per_nm2": 9.9, "mean_A": 2.79}}}, "work_of_separation_J_m2": 3.45, "work_of_parting_one_layer_within_the_wire_J_m2": 3.96, "found_by": "learned potentials' searches over translations and the number of the wire's formula units, with the lowest forms relaxed in r²SCAN. The orientation and termination were chosen, and the interface was kept sharp."}, "in_the_perfect_crystal": [{"form": "in place of Si", "r²SCAN": {"site_without_the_guest": {"neighbours": "9 Si at a mean 2.88 Å and 5 W at a mean 2.61 Å", "Voronoi_volume_A3": 13.4}, "guest_to_neighbours_A": {"W": [2.56, 2.56, 2.56, 2.56, 2.62], "Si": [2.59, 2.67, 2.67, 2.67, 2.67, 3.22, 3.22, 3.22, 3.22]}, "guest_Voronoi_volume_A3": 13.4, "largest_move_of_the_host_A": 0.05, "guest_Bader_charge_e": -0.78, "guest_Hirshfeld_moment_muB": 0.0}, "PBEsol": {"guest_Hirshfeld_moment_muB": 0.0}, "RPBE": {"guest_Hirshfeld_moment_muB": 0.0}}], "at_the_interface": [{"form": "in place of Si, 1.0 Å from the plane (the roomiest site)", "such_places_per_nm2": 1.41, "r²SCAN": {"site_without_the_guest": {"neighbours": "5 Si at a mean 2.61 Å and 4 W at a mean 2.68 Å", "Voronoi_volume_A3": 14.8}, "guest_to_neighbours_A": {"Si": [2.25, 2.64, 2.7, 2.7], "W": [2.59, 2.59, 2.6, 3.06]}, "guest_Voronoi_volume_A3": 15.1, "largest_move_of_the_host_A": 0.08, "guest_Bader_charge_e": -1.06, "guest_Hirshfeld_moment_muB": 0.0, "segregation_energy_eV": -1.16}, "PBEsol": {"guest_Hirshfeld_moment_muB": 0.0}, "RPBE": {"guest_Hirshfeld_moment_muB": 0.0}}, {"form": "in place of Si, 1.0 Å from the plane", "such_places_per_nm2": 1.41, "r²SCAN": {"site_without_the_guest": {"neighbours": "5 Si at a mean 2.60 Å and 4 W at a mean 2.66 Å", "Voronoi_volume_A3": 14.5}, "guest_to_neighbours_A": {"Si": [2.26, 2.67, 2.7, 2.71], "W": [2.56, 2.56, 2.57, 2.93]}, "guest_Voronoi_volume_A3": 14.6, "largest_move_of_the_host_A": 0.07, "guest_Bader_charge_e": -1.05, "guest_Hirshfeld_moment_muB": 0.0, "segregation_energy_eV": -1.1}}, {"form": "in place of Si, 1.2 Å from the plane", "such_places_per_nm2": 2.82, "r²SCAN": {"site_without_the_guest": {"neighbours": "7 Si at a mean 2.77 Å, 4 W at a mean 2.62 Å and 3 C at a mean 3.60 Å", "Voronoi_volume_A3": 14.4}, "guest_to_neighbours_A": {"W": [2.53, 2.56, 2.58, 2.6], "Si": [2.59, 2.61, 2.66, 2.72, 2.92, 2.94, 3.17, 3.19], "C": [3.28, 3.81, 3.82]}, "guest_Voronoi_volume_A3": 14.4, "largest_move_of_the_host_A": 0.06, "guest_Bader_charge_e": -0.76, "guest_Hirshfeld_moment_muB": 0.0, "segregation_energy_eV": -0.8}}, {"form": "in place of Si, 1.2 Å from the plane", "such_places_per_nm2": 2.82, "r²SCAN": {"site_without_the_guest": {"neighbours": "8 Si at a mean 2.82 Å, 4 W at a mean 2.62 Å and 1 C at a mean 3.15 Å", "Voronoi_volume_A3": 14.3}, "guest_to_neighbours_A": {"W": [2.55, 2.55, 2.59, 2.59], "Si": [2.56, 2.6, 2.65, 2.71, 2.94, 2.98, 3.15, 3.17], "C": [3.2]}, "guest_Voronoi_volume_A3": 14.4, "largest_move_of_the_host_A": 0.06, "guest_Bader_charge_e": -0.75, "guest_Hirshfeld_moment_muB": 0.0, "segregation_energy_eV": -0.77}}, {"form": "in place of Si, 1.2 Å from the plane", "such_places_per_nm2": 1.41, "r²SCAN": {"site_without_the_guest": {"neighbours": "4 W at a mean 2.62 Å, 8 Si at a mean 2.83 Å and 3 C at a mean 3.60 Å", "Voronoi_volume_A3": 14.5}, "guest_to_neighbours_A": {"W": [2.54, 2.54, 2.54, 2.6], "Si": [2.61, 2.65, 2.65, 2.65, 2.96, 2.96, 3.16, 3.16], "C": [3.31, 3.85, 3.86]}, "guest_Voronoi_volume_A3": 14.4, "largest_move_of_the_host_A": 0.06, "guest_Bader_charge_e": -0.74, "guest_Hirshfeld_moment_muB": 0.0, "segregation_energy_eV": -0.74}}, {"form": "in place of Si, 1.2 Å from the plane", "such_places_per_nm2": 1.41, "r²SCAN": {"site_without_the_guest": {"neighbours": "8 Si at a mean 2.83 Å, 4 W at a mean 2.61 Å and 1 C at a mean 3.12 Å", "Voronoi_volume_A3": 14.3}, "guest_to_neighbours_A": {"W": [2.51, 2.54, 2.55, 2.64], "Si": [2.61, 2.64, 2.67, 2.67, 2.94, 2.94, 3.16, 3.16], "C": [3.19]}, "guest_Voronoi_volume_A3": 14.3, "largest_move_of_the_host_A": 0.06, "guest_Bader_charge_e": -0.74, "guest_Hirshfeld_moment_muB": 0.0, "segregation_energy_eV": -0.73}}, {"form": "in place of Si, 3.5 Å from the plane (the tightest site)", "such_places_per_nm2": 1.41, "r²SCAN": {"site_without_the_guest": {"neighbours": "5 W at a mean 2.59 Å and 9 Si at a mean 2.88 Å", "Voronoi_volume_A3": 13.2}, "guest_to_neighbours_A": {"W": [2.43, 2.56, 2.59, 2.59, 2.6], "Si": [2.63, 2.65, 2.65, 2.65, 2.7, 3.2, 3.2, 3.23, 3.23]}, "guest_Voronoi_volume_A3": 13.3, "largest_move_of_the_host_A": 0.05, "guest_Bader_charge_e": -0.79, "guest_Hirshfeld_moment_muB": 0.0, "segregation_energy_eV": -0.69}}], "lowest_form": {"segregation_energy_eV": {"r²SCAN": -1.16, "PBEsol": -0.99, "RPBE": -1.02}, "agreement": "The methods agree on the sign. In r²SCAN, PBEsol and RPBE the interface binds the guest. They span 0.17 eV, or 15% of the largest."}, "cohesion": {"method": "The cell is parted between its two materials by 13 Å of vacuum, with a dipole correction, and relaxed. The change in the work of separation is the guest's energy on the faces less that in its lowest form at the interface (Rice and Wang's measure), so a positive one strengthens it and a negative one embrittles it. This is ideal brittle parting, with no plasticity, and it matters only as far as the guest gathers there. r²SCAN relaxed 3 of the potential's forms on the faces. The two materials stay joined at the cell's second interface.", "lab_check": "This sort missed its lab check, of the sign of a guest's effect on adhesion. With the guest in the lowest form that counted on either face, r²SCAN (in some cases r²SCAN+rVV10) had the right sign in 12 of 13 cases where it lowers a measured adhesion, and in 6 of 11 where it raises one (3 of 11 before we found values on oxides' faces unsound, and stopped counting them). With the guest kept on the wire's face those were 9 of 13 and 9 of 11. Most of the measurements are loose, and a bare face can be far more reactive than a real one.", "doubts": ["Some of these results are doubtful; see the notes after them."], "with_the_guest_on_the_face_of_the_wire": {"form": "in place of Si, in the outermost plane of the face of WSi2", "r²SCAN": {"site_without_the_guest": {"neighbours": "4 Si at a mean 2.62 Å and 4 W at a mean 2.62 Å"}, "guest_to_neighbours_A": {"W": [2.52, 2.52, 2.59, 2.65], "Si": [2.55, 2.7, 2.75, 2.75]}, "largest_move_of_the_host_A": 0.1, "guest_Bader_charge_e": -0.75, "guest_Hirshfeld_moment_muB": 0.0, "change_in_work_function_eV": 0.03, "segregation_energy_eV": -0.65}, "PBEsol": {"guest_Hirshfeld_moment_muB": 0.0}, "RPBE": {"guest_Hirshfeld_moment_muB": 0.0}, "change_in_work_of_separation_eV_per_guest": {"r²SCAN": 0.51, "PBEsol": 0.39, "RPBE": 0.33}, "at_this_coverage": {"r²SCAN": {"J_m2": 0.12, "percent_of_the_clean_work": 3.3}}, "agreement": "The methods agree on the sign. In r²SCAN, PBEsol and RPBE it raises the work of this parting, which isn't the easiest. They span 0.18 eV, or 35% of the largest."}, "with_the_guest_on_the_face_of_the_other_material": {"form": "1.8 Å beyond the outermost plane of the face of SiC, with one Si site left empty on the other face", "r²SCAN": {"site_without_the_guest": {"neighbours": "4 Si at a mean 2.62 Å and 4 W at a mean 2.62 Å"}, "guest_to_neighbours_A": {"Si": [2.36, 2.36, 2.36], "C": [3.05, 3.06, 3.06]}, "largest_move_of_the_host_A": 0.15, "guest_Bader_charge_e": -1.18, "guest_Hirshfeld_moment_muB": 0.05, "change_in_work_function_eV": 0.05, "segregation_energy_eV": -1.5}, "PBEsol": {"guest_Hirshfeld_moment_muB": 0.07}, "RPBE": {"guest_Hirshfeld_moment_muB": 0.05}, "change_in_work_of_separation_eV_per_guest": {"r²SCAN": -0.33, "PBEsol": -0.27}, "at_this_coverage": {"r²SCAN": {"J_m2": -0.07, "percent_of_the_clean_work": -2.2}}}, "notes_on_the_results": {"doubts": ["In r²SCAN, PBEsol and RPBE, on the faces, the cell without the guest is magnetic, and the guest can change its moments."]}}, "structure": {"about": "The lowest form at the interface, relaxed in r²SCAN, in Å, from the guest outwards. The interface is normal to z.", "cell": [[9.029, 0.0, 0.0], [4.459, 7.851, 0.0], [-0.456, -0.265, 24.148]], "atoms": "P 0.00 0.00 0.00; Si -0.02 -0.01 2.25; W -0.01 2.55 -0.43; W 2.21 -1.27 -0.43; W -2.21 -1.29 -0.44; Si 2.25 1.31 -0.48; Si -2.31 1.33 -0.45; Si 0.01 -2.66 -0.45; Si -1.12 -0.66 -2.67; W 1.13 0.66 -2.77; C 1.49 -0.87 2.83; C -0.02 1.73 2.83; C -1.52 -0.88 2.81; Si -1.13 1.95 -2.66; Si 1.14 -1.94 -2.66; Si 2.94 -0.08 2.01; Si 1.38 2.60 2.01; Si -1.53 -2.57 2.01; Si -2.99 -0.06 2.01; Si -1.44 2.62 2.03; Si 1.57 -2.55 2.03; C 2.96 1.72 2.57; C 0.03 -3.47 2.60; C -3.00 1.74 2.60; Si 1.09 3.26 -2.65; Si 3.37 -0.67 -2.65; W -3.39 0.64 -2.73; W -1.12 -3.26 -2.73; Si 2.26 3.91 -0.42; Si 4.51 0.03 -0.42; Si -3.36 -1.96 -2.60; Si 3.36 1.95 -2.74; Si 0.00 0.00 -4.97; Si -1.52 -0.88 4.66; Si -0.02 1.74 4.67; Si 1.51 -0.88 4.67; Si -4.49 -2.62 -0.24; W 4.49 2.61 -0.62; C -2.99 -3.51 2.69; C -4.53 -0.87 2.69; Si 4.49 2.61 1.90; C 1.51 0.88 5.25; C 0.00 -1.76 5.26; C -1.53 0.87 5.26; Si 2.23 1.30 -4.96; W -2.25 -1.31 -4.96; Si -2.27 1.30 -4.96; Si 0.01 -2.62 -4.96; W -0.03 2.62 -4.97; W 2.27 -1.32 -4.97; Si -4.50 -2.62 2.11; Si 2.98 1.73 4.50; Si 0.02 -3.48 4.53; Si -3.02 1.74 4.53; C -3.03 -1.76 5.24; C -0.04 3.49 5.27; C 3.02 -1.76 5.27; Si -3.00 -3.50 4.58; Si -4.53 -0.88 4.58; Si 2.23 3.93 -4.96; Si 4.52 0.00 -4.96; C 2.98 3.47 5.17; C 4.49 0.88 5.17; W -5.61 -3.27 -2.67; Si 5.63 3.28 -2.72; Si -4.50 -2.62 -4.93; W 4.49 2.62 -4.98; Si 1.50 0.87 7.12; Si -1.13 -0.66 -7.22; W 1.12 0.65 -7.23; Si -1.53 0.87 7.13; Si 0.00 -1.76 7.13; C -6.00 -3.49 2.73; Si -1.14 1.96 -7.23; Si 1.14 -1.96 -7.23; C 0.00 0.00 7.75; Si 6.72 3.91 -0.42; Si -3.03 -1.76 7.11; Si -0.05 3.49 7.16; Si 3.01 -1.77 7.16; W -3.40 0.65 -7.22; W -1.11 -3.28 -7.22; Si 1.10 3.26 -7.23; Si 3.38 -0.66 -7.23; Si -3.36 -1.96 -7.23; Si 3.37 1.96 -7.24; C -1.51 -2.64 7.70; C -3.04 -0.01 7.71; C 1.47 2.62 7.75; C 3.00 -0.02 7.75; Si -6.00 -3.49 4.61; C -1.54 2.60 7.82; C 1.50 -2.63 7.82; Si 4.49 0.87 7.07; Si 2.98 3.48 7.07; C 5.98 3.48 5.22; Si 6.75 3.93 -4.94; C 4.48 2.61 7.73; C -4.50 -2.62 7.82; Si 0.00 0.00 -9.56; Si 0.02 0.01 9.63; W -5.62 -3.27 -7.20; Si 5.60 3.26 -7.23; W -2.25 -1.31 -9.45; W 2.26 -1.31 -9.46; W -0.03 2.62 -9.46; Si -2.28 1.28 -9.51; Si -0.02 -2.61 -9.51; Si 2.23 1.30 -9.57; Si 5.99 3.48 7.13; Si -1.50 -2.63 9.57; Si -3.03 -0.01 9.57; Si 1.49 2.63 9.62; Si 3.02 -0.01 9.62; Si 1.50 -2.63 9.75; Si -1.55 2.61 9.75; C -1.50 -0.88 10.12; C 0.01 1.73 10.37; C 1.51 -0.84 10.37; Si 2.24 3.91 -9.53; Si 4.51 0.01 -9.53; C 2.97 1.73 10.18; Si -4.50 -2.62 -9.45; W 4.49 2.61 -9.47; C -3.09 1.68 10.31; C -0.06 -3.51 10.31; Si 4.47 2.60 9.62; Si -4.51 -2.62 9.74; C -4.49 -0.83 10.32; C -2.94 -3.49 10.32; W 1.12 0.65 -11.74; Si -1.18 1.95 -11.71; Si 1.11 -1.99 -11.71; Si -1.57 -0.91 11.99; Si 6.74 3.92 -9.45; W -3.39 0.64 -11.77; W -1.12 -3.26 -11.77; Si -3.35 -1.95 -11.67; Si 1.06 3.27 -11.81; Si 3.37 -0.69 -11.81; C -6.02 -3.50 10.32; Si 2.92 1.70 12.06; W -5.62 -3.27 -11.60; Si 5.62 3.27 -11.71"}, "run_times": ["relaxations with the learned potential PET-MAD, which propose the guest's sites, 3 runs (81 to 144 atoms): 62 to 215 s each on 16 vCPUs (AMD EPYC, Intel Xeon).", "r²SCAN relaxation, 17 runs (81 to 144 atoms): 34 to 1,122 s each on 8 vCPUs (AMD EPYC, Intel Xeon).", "r²SCAN single point, with a search for lower electronic states, in the DFT code, 4 runs (81 atoms): 182 to 222 s each on 8 vCPUs (AMD EPYC).", "PBEsol stresses of the perfect crystal, for its lattice, in the DFT code (3 atoms): 22 s on 16 vCPUs (AMD EPYC).", "PBEsol single point, with a search for lower electronic states, in the DFT code, 4 runs (81 atoms): 87 to 172 s each on 8 vCPUs (AMD EPYC).", "RPBE stresses of the perfect crystal, for its lattice, in the DFT code (3 atoms): 25 s on 16 vCPUs (AMD EPYC).", "RPBE single point, with a search for lower electronic states, in the DFT code, 4 runs (81 atoms): 106 to 159 s each on 8 vCPUs (AMD EPYC).", "r²SCAN single point, with a search for lower electronic states, in the DFT code, 10 runs (144 atoms): 251 to 825 s each on 16 vCPUs (AMD EPYC, Intel Xeon).", "PBEsol single point, with a search for lower electronic states, in the DFT code, 3 runs (144 atoms): 134 to 1,725 s each on 16 vCPUs (AMD EPYC, Intel Xeon).", "PBEsol single point, with a search for lower electronic states, in the DFT code, 2 runs (144 atoms): 21 to 45 s each on one H200.", "RPBE single point, with a search for lower electronic states, in the DFT code, 3 runs (144 atoms): 134 to 1,521 s each on 16 vCPUs (AMD EPYC, Intel Xeon).", "RPBE single point, with a search for lower electronic states, in the DFT code, 2 runs (144 atoms): 16 to 47 s each on one H200.", "r²SCAN single point, with a search for lower electronic states, in the DFT code (144 atoms): 60 s on one H200.", "r²SCAN relaxation (432 atoms): 13 s on one H100.", "r²SCAN single point, with a search for lower electronic states, in the DFT code, 2 runs (432 atoms): 42 to 51 s each on one H100.", "PBEsol single point, with a search for lower electronic states, in the DFT code, 2 runs (432 atoms): 24 to 29 s each on one H100.", "RPBE single point, with a search for lower electronic states, in the DFT code, 2 runs (432 atoms): 26 to 31 s each on one H100."]}